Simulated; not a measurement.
{"formula": "Rb2HgGeBr6", "space_group": "R-3", "property": "relaxed structure and formation energy", "method": {"name": "r²SCAN+rVV10", "program": "dft"}, "notes": ["The values with spin–orbit coupling rest on a further run, with no atom moved. All the others leave it out.", "The hull is built from a list of measured and predicted phases of these elements, in the same method. Most of those were relaxed by a learned potential and then loosely by DFT, which in a few left the potential's cell as it was.", "Our list of phases has no other structure of this formula, so none was compared."], "caution": "Some of these results are doubtful; see the notes after them.", "structure": {"cell": {"a": 7.8, "c": 18.553}, "sites": [["Rb", "6c", 0, 0, 0.2499], ["Hg", "3a", 0, 0, 0], ["Ge", "3b", 0, 0, 0.5], ["Br", "18f", 0.0041, 0.4465, 0.2495]], "relaxed_in": "r²SCAN+rVV10", "before_relaxation": {"source": "a calculated one from the Alexandria database", "space_group": "R3", "cell": {"a": 7.996, "c": 23.463}, "sites": [["Rb", "3a", 0, 0, 0], ["Rb", "3a", 0, 0, 0.4857], ["Hg", "3a", 0, 0, 0.2252], ["Ge", "3a", 0, 0, 0.7715], ["Br", "9b", 0.0186, 0.4037, 0.5517], ["Br", "9b", 0.0949, 0.7337, 0.3842]]}}, "values": {"formation_energy_eV_per_atom": -1.142, "energy_above_hull_meV_per_atom": 31, "cohesive_energy_eV_per_atom": 2.68, "band_gap_eV": 0.57, "gap_is_direct": false, "least_direct_gap_eV": 1.45, "density_g_per_cm3": 4.71, "volume_Å3_per_atom": 32.58, "magnetic_order": "none", "formation_energy_with_spin_orbit_eV_per_atom": -1.137, "band_gap_with_spin_orbit_eV": 0.55, "least_direct_gap_with_spin_orbit_eV": 1.44, "dimensions_of_bonding": 3, "is_polar": false, "nearest_neighbours_Å": {"Ge–Br": 2.74, "Hg–Br": 2.79, "Rb–Br": 3.47}, "neighbours": {"Rb": "9 Br (3 at 3.47, 3 at 3.84 and 3 at 3.86 Å) [3 more Br at 4.33 Å]", "Hg": "6 Br at 2.79 Å [HgBr₆ octahedron]", "Ge": "6 Br at 2.74 Å [GeBr₆ octahedron]", "Br": "1 Ge at 2.74 Å, 1 Hg at 2.79 Å (Ge–Br–Hg 162°) and 3 Rb (1 at 3.47, 1 at 3.84 and 1 at 3.86 Å)"}, "lowest_mixture_of_other_formulas": [{"formula": "Rb3Ge2Br7", "space_group": "P2_1/c", "share_of_atoms": 0.514, "formation_energy_eV_per_atom": -1.329, "structure_is_from": "the Materials Project"}, {"formula": "RbHgBr3", "space_group": "Pnma", "share_of_atoms": 0.357, "formation_energy_eV_per_atom": -1.157, "structure_is_by_analogy": true}, {"formula": "GeBr4", "space_group": "Pa-3", "share_of_atoms": 0.071, "formation_energy_eV_per_atom": -0.67, "structure_is_from": "the Materials Project"}, {"formula": "HgBr", "space_group": "I4/mmm", "share_of_atoms": 0.057, "formation_energy_eV_per_atom": -0.492, "structure_is_from": "the Materials Project"}], "energy_above_that_mixture_meV_per_atom": 31}, "notes_on_the_results": {"notes": ["DFT reaches this structure both by itself and after a learned potential has taken the relaxation's first steps. No distortion of lower symmetry was looked for, except any that an order of spins or orbitals brings, so the crystal may be unstable against one.", "With a gap as narrow as this crystal's, r²SCAN+rVV10 can put the wrong valley lowest, as it does in Ge.", "The crystal's relaxation began in space group R3 with 10 atoms in the primitive cell, and ended within 0.03 Å of the higher symmetry of space group R-3.", "Through its 6 Br, Hg shares corners with 6 Ge. Through its 6 Br, Ge shares corners with 6 Hg. That count leaves out Rb.", "The formation energy is relative to bcc Rb, solid Hg, diamond Ge and solid Br₂.", "No moments survive from a start with parallel spins.", "The band gap is indirect, from the zone-boundary point k = (0, 0.5, 1) to the zone-boundary point k = (0.5, 0, 0.5). The least direct gap lies at a point near k = (0.51, −0.13, 0.83). Here k is in the reciprocal axes of the conventional cell.", "At its size, the gap in r²SCAN+rVV10 is typically 20 to 40% too narrow, by our tests, and can be under half the real one."], "on_the_method": {"known_error": "On compounds with a large volume per atom in our tests, it missed measured formation enthalpies by 0.06 eV per atom and volumes by 1.7% on average. Its competing phases and elements may have used any of our builds. Put on one zero, their energies agreed within 0.13 meV per atom in nine of ten, but about one magnetic run in fifty ended in another state."}}, "run_times": {"relaxation_and_ground_state": ["The learned potential PET-MAD, first guess at the structure, which DFT may not use (10 atoms): 10 s on 4 vCPUs (AMD EPYC).", "r²SCAN+rVV10 single point, 3 runs (10 atoms): from 12 s (50 k-points) to 21 s (25 k-points, spin-polarised) on 4 vCPUs (Intel Xeon), summing to 52 s.", "r²SCAN+rVV10 relaxation, 4 runs (10 atoms): from 13 s (3×3×3 k-mesh, 3 steps) to 32 s (16 k-points, 10 steps) on 4 vCPUs (Intel Xeon), summing to 95 s.", "r²SCAN+rVV10 relaxation (10 atoms, 5×5×5 k-mesh, 2 steps): 5 s on 16 vCPUs (AMD EPYC).", "r²SCAN+rVV10 single point with band energies, 3 runs (10 atoms, 4×4×4 k-mesh): from 16 s (bands at 30 k-points) to 21 s (bands at 79 k-points) on 16 vCPUs (Intel Xeon), summing to 57 s.", "r²SCAN+rVV10 single point with band energies (10 atoms, 4×4×4 k-mesh, bands at 15 k-points): 18 s on 4 vCPUs (Intel Xeon).", "r²SCAN+rVV10+SOC single point with band energies (10 atoms, 50 k-points, bands at 10 k-points): 22 s on 16 vCPUs (Intel Xeon).", "Together these used 34 vCPU-minutes."]}}